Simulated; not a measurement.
{"formula": "Hg2SO4", "space_group": "P2/c", "property": "relaxed structure and ground state", "method": {"name": "SCAN", "program": "VASP 6.6.1", "in_general": "The crystal is relaxed with density functional theory in VASP, a plane-wave PAW code, using SCAN, a meta-GGA functional, with spin. DFT starts from a learned potential's guess (PET-MAD or PET-OMat) where that lies near the starting structure, and from the starting structure too where the guess goes far. A few collinear magnetic orders are tried wherever a moment survives, and the relaxation keeps the starting symmetry unless such an order lowers it. All this is at 0 K, for perfectly ordered crystals, without zero-point energy, spin–orbit coupling, a Hubbard U or long-range dispersion forces. VASP gives the energies, forces and stresses, and our own optimiser moves the atoms and the cell, with the stress corrected for the finite cutoff."}, "structure": {"cell": {"a": 6.272, "b": 4.44, "c": 8.386, "beta": 91.61}, "sites": [["Hg", "4g", 0.3102, 0.0676, 0.0283], ["S", "2e", 0, 0.4382, 0.25], ["O", "4g", 0.0042, 0.2352, 0.1053], ["O", "4g", 0.1963, 0.3871, 0.7592]], "relaxed_in": "SCAN", "starting_structure": "a measured one from the Crystallography Open Database", "before_relaxation": {"space_group": "P2/c", "cell": {"a": 6.277, "b": 4.429, "c": 8.36, "beta": 91.7}, "sites": [["Hg", "4g", 0.3068, 0.0529, 0.0203], ["S", "2e", 0, 0.4326, 0.25], ["O", "4g", 0.0038, 0.228, 0.1058], ["O", "4g", 0.1943, 0.3901, 0.7586]]}}, "values": {"volume_Å3_per_atom": 16.67, "density_g_per_cm3": 7.07, "formation_energy_eV_per_atom": -1.055, "band_gap_eV": 2.61, "least_direct_gap_eV": 3.23, "magnetic_order": "none"}, "measured": ["Measured at 295 K: a = 6.277 Å, b = 4.429 Å, c = 8.360 Å and β = 91.70° (Weil, Acta Crystallographica E, 2014; COD 2239823). The relaxed volume is 0.5% larger. In the measured cell, the relaxed fractional coordinates put every atom within 0.10 Å of its measured place."], "notes_on_the_results": {"notes": ["Relaxed Hg₂SO₄: space group P2/c, 14 atoms in the primitive cell, 16.67 Å³ per atom, 7.07 g/cm³", "Neighbours: Hg has 3 O (1 at 2.17, 1 at 2.61 and 1 at 2.74 Å) and 1 Hg at 2.51 Å [HgO₃, with angles of 69, 75 and 82°; 1 more O at 2.90 Å]. S has 4 O (2 at 1.46 and 2 at 1.51 Å). O1 has 1 S at 1.51 Å and 2 Hg at 2.17 and 2.61 Å. O2 has 1 S at 1.46 Å and 1 Hg at 2.74 Å (S–O–Hg 121°).", "The strongest bonds, judged by their lengths, form chains, and the shortest contact between those is Hg–O at 2.61 Å.", "Formation energy: −1.055 eV per atom, from simple cubic Hg (space group Pm-3m; SCAN puts this form 1 meV per atom lower than α-Hg), orthorhombic S₈ (space group Fddd) and O₂ molecules.", "Magnetism: no moments survive from a start with parallel spins.", "Band gap (SCAN): 2.61 eV, indirect, from the zone-boundary point k = (0.5, 0.5, 0) to the zone-boundary point k = (0.5, 0, 0). The least direct gap is 3.23 eV, at a point near k = (0.5, 0.06, 0). Here k is in the reciprocal axes of the conventional cell."]}, "run_times": {"this_calculation": ["VASP, SCAN single point (14 atoms, 24 k-points, spin-polarised, light settings): 4.0 min on 4 vCPUs (AMD EPYC).", "The learned potential PET-OMat, finite-difference Hessian to precondition DFT's relaxation, 2 runs (14 atoms): 10 s each on 4 vCPUs.", "VASP, SCAN relaxation, 2 runs (14 atoms): 5.3 min (90 k-points, 4 steps) and 8.3 min (24 k-points, 8 steps) on 16 vCPUs (Intel Xeon).", "VASP, SCAN single point with band energies (14 atoms, 48 k-points, bands at 133 k-points): 6.2 min on 16 vCPUs (Intel Xeon).", "Together these used 5.5 vCPU-hours."]}}